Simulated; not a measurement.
{"formula": "Li2Ta2O3F6", "space_group": "P3_121", "property": "spin–orbit splittings at the band edges", "method": {"name": "r²SCAN with spin–orbit coupling", "program": "dft", "known_error": "In our tests on 11 semiconductors with no atom heavier than tellurium, r²SCAN's split-off energies were typically 5% under the measured ones (in Carrier and Wei, arXiv:cond-mat/0403409), while its gaps are usually too narrow, and its spin splittings have had only one test against measurement (Sakano et al., arXiv:1205.3005)."}, "notes": ["The bands, and so the gap, were made self-consistent with spin–orbit coupling, with no atom moved.", "Coordinates of k are in the reciprocal axes of the conventional cell.", "The remaining notes are on the crystal's structure and ground state.", "In a wide-gap oxide of Ti, V, Nb, Ta, Mo or W, the gap in r²SCAN is typically 0 to 15% below the measured edge of absorption, by our tests.", "With spin–orbit coupling a gap in r²SCAN is usually too narrow, so it needn't be nearer the real one than the gap without."], "caution": "The crystal's structure or ground state is in some doubt; see the notes after the results.", "values": {"r²SCAN_gap_without_the_coupling_eV": 4.43, "r²SCAN_gap_with_the_coupling_eV": 4.28, "valence_top_at": "Γ", "conduction_bottom_at": "near k = (0.06, 0, 0.5)", "valence_spin_splitting_meV": 0, "valence_spin_splitting_coefficient_α_eV_Å": "under 0.05", "conduction_spin_splitting_meV": 13}, "structure": {"cell": {"a": 5.61, "c": 20.904}, "sites": [["Li", "6c", 0.0057, 0.4541, 0.5238], ["Ta", "6c", 0.1168, 0.332, 0.3796], ["O", "3a", 0.9133, 0, "1/3"], ["O", "6c", 0.0728, 0.5745, 0.9921], ["F", "6c", 0.1234, 0.8338, 0.2362], ["F", "6c", 0.1682, 0.3574, 0.8833], ["F", "6c", 0.2872, 0.6371, 0.4436]], "relaxed_in": "r²SCAN", "starting_structure": "a calculated one from the Materials Project"}, "ground_state": {"method": "r²SCAN", "program": "dft", "energy_above_hull_meV_per_atom": 0, "magnetic_order": "none"}, "notes_on_the_results": {"notes": ["Without the coupling, neither edge is a threefold level that lies clear of the other bands, so no split-off energy is given.", "Spins at the valence edge: the band's two branches lie within 1 meV of each other. Near Γ they have no splitting that is linear in k, or one with a coefficient under 0.05 eV Å.", "Spins at the conduction edge: the band's two branches lie 13 meV apart. The edge lies 0.081 Å⁻¹ from A, where time reversal makes them meet, and 17 meV lower than the band there. That is more than the splitting, so the edge has been moved by something else, and no linear coefficient describes it.", "The remaining notes are on the crystal's structure and ground state.", "The ground state's band edges weren't searched for again with spin–orbit coupling, so its gap with that may be too wide."]}, "run_times": {"this_property": ["r²SCAN+SOC single point with band energies (39 atoms, 36 k-points, with a search for the band edges over many further k-points): 2.0 min on 16 vCPUs (AMD EPYC)."]}}